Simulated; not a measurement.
{"formula": "Na3Np3ZrS8", "space_group": "R-3m", "property": "effective masses", "method": {"name": "r²SCAN without spin–orbit coupling or phonons, as the bare bands' conductivity masses, averaged over each edge's carriers at 300 K", "program": "The DFT code and BoltzTraP2 26.3.1", "known_error": "We have no test on magnets or on f bands, whose masses depend strongly on the functional."}, "notes": ["A carrier's mass is the harmonic mean over directions.", "The distance to the next band is the least at one k-point, among the states within 0.1 eV of the edge.", "A density-of-states mass is that of one band with both spins which would hold as many carriers.", "Spin–orbit coupling splits a degenerate valence top, and can make the holes' density-of-states mass lighter.", "The moments are held in their order, which a real crystal may have lost at 300 K. Another order, even of nearly the same energy, can halve or double a heavy mass.", "Values are capped at 50 mₑ. A heavier mass is only rough, and the interpolation's noise can make it far too light.", "In reality an actinide's 5f bands are much changed by spin–orbit coupling and by correlation, which are left out, so the figures for any edge that is made of them are only a rough guide.", "Coordinates of k are in the reciprocal axes of the conventional cell.", "The remaining notes are on the crystal's structure and ground state.", "A partly filled 5f shell has several states in r²SCAN, and a calculation can end in one that is up to 0.1 eV per atom above the lowest, with another gap and another ranking of the magnetic orders.", "The ground state's moments on neptunium are the spins alone, without the orbital moments that spin–orbit coupling brings. The real moments on neptunium, and their order, may be quite different, or they may vanish.", "r²SCAN puts the filled 5f levels of neptunium too high and the empty ones too low, so the real gap may be much wider than r²SCAN's.", "With spin–orbit coupling a gap in r²SCAN is usually too narrow, so it needn't be nearer the real one than the gap without.", "r²SCAN can choose the wrong magnetic order, or give one to a crystal that really has none."], "caution": "Some of these results are doubtful; see the notes after them.", "structure": {"cell": {"a": 8.058, "c": 19.859}, "sites": [["Na", "9d", 0.5, 0, 0.5], ["Np", "9e", 0.5, 0, 0], ["Zr", "3a", 0, 0, 0], ["S", "6c", 0, 0, 0.2556], ["S", "18h", 0.155, 0.845, 0.0731]], "relaxed_in": "r²SCAN", "starting_structure": "a calculated one from the Alexandria database"}, "values": {"electron_mass_mₑ": 0.45, "electron_masses_by_direction_mₑ": {"in the ab plane": 0.34, "along c": 1.6}, "electron_density_of_states_mass_mₑ": 0.32, "effective_density_of_conduction_states_at_300_K_per_cm3": 4.5e+18, "conduction_bottom_at": "Γ", "distance_to_the_next_conduction_band_of_its_spin_eV": 0.18, "distance_to_the_conduction_bottom_of_the_other_spin_eV": 0.38, "hole_mass_mₑ": 1.1, "hole_masses_by_direction_mₑ": {"in the ab plane": 0.75, "along c": "over 50"}, "hole_density_of_states_mass_mₑ": 2.6, "effective_density_of_valence_states_at_300_K_per_cm3": 1.1e+20, "valence_top_at": "zone-boundary point k = (0, 0, 1.5)", "distance_to_the_next_valence_band_of_its_spin_eV": 0.0, "distance_to_the_valence_top_of_the_other_spin_eV": 2.08}, "ground_state": {"method": "r²SCAN", "program": "dft", "energy_above_hull_meV_per_atom": 13, "magnetic_order": "ferromagnetic", "kind_of_order_is_decided_in_this_method": false}, "notes_on_the_results": {"notes": ["Spin–orbit coupling, which is left out, takes much of r²SCAN's gap, so the real masses may be far from these, and even several times lighter.", "The valence band comes within 0.02 eV of its top at Γ too.", "Holes, whose edge lies at the zone-boundary point k = (0, 0, 1.5): 0.75 mₑ in the ab plane and 480 along c, with a harmonic mean of 1.12. Their band comes within 0.02 eV of that edge at Γ, where the gap counts as direct. Their density-of-states mass, that of one band with both spins which would hold as many carriers as all their valleys do, is 2.64 mₑ. Two bands of one spin meet at the edge, to within 5 meV. The other spin's edge lies about 2.08 eV lower.", "The gap of these bands, 0.30 eV, is well under HSE06's, 1.02, so their edges may be other states than the real ones, or have other shapes.", "The remaining notes are on the crystal's structure and ground state.", "The magnetic order is undecided, since the lowest states are too close to rank with confidence.", "The gap depends on the order: in r²SCAN and on the same k-points, another state, with opposed spins and no net moment, has a gap that is 0.09 eV wider."]}, "run_times": {"this_property": ["r²SCAN single point with band energies, 7 runs (15 atoms, 128 k-points, spin-polarised): from 50 s (bands at 125 k-points) to 2.9 min (bands at 258 k-points) on 16 vCPUs, summing to 14 min.", "BoltzTraP2, band interpolation and Boltzmann transport (15 atoms, 9 bands, 511 irreducible k-points): 8 s on 4 vCPUs (AMD EPYC).", "Together these used 3.9 vCPU-hours."]}}